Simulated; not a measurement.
{"formula": "V0.75Mn0.25O2", "space_group": "Pmma", "property": "random alloy", "of": {"alloy": "V1-xMnxO2", "x": 0.25}, "method": {"name": "r²SCAN+U (U = 1.7 eV on Mn and 1 eV on V) on a special quasirandom cell of 48 atoms, at 0 K and without the entropy of mixing; the gap is HSE06's without spin–orbit coupling, from that cell's highest filled level to its lowest empty one", "program": "The DFT code, and icet 4.0 for the arrangement", "known_error": "In our tests on 44 magnetic insulators of 3d metals, HSE06 missed the measured gap, mostly an edge of absorption, by 0.7 eV on average, and was usually too wide."}, "notes": ["The gap is that of one small arrangement, whose outermost levels may lie on a few atoms, so it can differ in a larger cell.", "HSE06 can hold up the moments of an open d shell, and open a false gap in a compound that is really a metal, or make a real gap far too wide.", "r²SCAN+U can choose the wrong magnetic order for an end member, or give one to a crystal that really has none.", "The cell holds only 4 Mn atoms, so it is a rough stand-in for a random alloy.", "The distances are means over each shared site's 6 nearest atoms.", "Mn is spread evenly over 2 kinds of site, though real atoms may prefer one.", "The formation energy is relative to Mn's fitted energy, V's fitted energy and O₂'s fitted energy."], "caution": "Some of these results are doubtful; see the notes after them.", "values": {"band_gap_eV": 1.5, "mixing_energy_meV_per_atom": -5.6, "interaction_parameter_eV_per_shared_site": -0.09, "formation_energy_eV_per_atom": -2.307, "net_spin_moment_μB_per_atom": 0.25, "mean_sizes_of_spin_moments_in_atomic_spheres_μB": {"Mn": 2.62, "V": 0.82}, "density_g_per_cm3": 4.79, "volume_Å3_per_atom": 9.69, "volume_above_vegards_law_percent": -0.1, "mean_nearest_neighbour_distances_Å": {"V–O": 1.93, "Mn–O": 1.9}}, "structure": {"cell": {"a": 6.276, "b": 2.955, "c": 6.272}, "sites": [[{"V": 0.75, "Mn": 0.25}, "2e", 0.25, 0, 0.2468], [{"V": 0.75, "Mn": 0.25}, "2f", 0.25, 0.5, 0.7473], ["O", "2e", 0.25, 0, 0.55], ["O", "2e", 0.25, 0, 0.9484], ["O", "4j", 0.0512, 0.5, 0.2497]], "relaxed_in": "r²SCAN+U", "starting_structure": "one between the relaxed VO2 and MnO2, both begun in the structure of VO2, which is a calculated one from the Materials Project"}, "ground_state": {"method": "r²SCAN+U", "program": "dft", "energy_above_hull_meV_per_atom": 59}, "notes_on_the_results": {"notes": ["Among measured and predicted phases the hull is of MnV2O6 (C2/m) and VO2 (P2_1/c), and lies 65 meV per atom below the end members in this structure, from which the mixing energy is taken.", "The cell's spins were started in the ferromagnetic order that was found for VO2, but any on Mn as they lie in MnO2, with its ions' orbitals filled as in the end members. No other start was tried, so a lower state may exist, and a real alloy's spins may be disordered. The mixing energy is taken from each end member's own lowest state, which for MnO2 is ferrimagnetic.", "Of its spins, 2 of the 4 on Mn ended against the net moment, and none had turned over.", "A U can give moments to a compound with one d electron that really has none, as it does the metal SrVO₃, and VO₂, whose ions really pair. An end member here has similarly small moments, so the alloy's values may share that doubt.", "The structure is the supercell's average, in VO2's symmetry, and the atoms lie up to 0.05 Å from its sites. A learned potential took the relaxation's first steps, and DFT finished it.", "Another structure of this formula, one from the Materials Project in space group Cm, lies 12 meV per atom below the crystal. That structure has a formation energy of −2.319 eV per atom and 11.5 Å³ per atom, and is listed with 12 atoms in its primitive cell. On its own mesh of k-points, that structure's gap is zero in r²SCAN+U (a full calculation may find another magnetic order, and a gap that differs by about 1 eV)."]}, "run_times": {"this_property": ["r²SCAN+U single point, 31 runs: from 5 s (6 atoms, 300 k-points, light settings) to 48 s (24 atoms, 42 k-points, spin-polarised) on 4 vCPUs (AMD EPYC), summing to 8.8 min.", "r²SCAN+U single point, 66 runs (spin-polarised): from 6 s (24 atoms, 80 k-points, light settings) to 4.1 min (48 atoms, 84 k-points) on 16 vCPUs (AMD EPYC), summing to 23 min.", "r²SCAN+U search for the lowest filling of the orbitals, 3 runs (spin-polarised, light settings): from 15 s (6 atoms, 54 k-points) to 74 s (24 atoms, 18 k-points) on 4 vCPUs (AMD EPYC), summing to 1.9 min.", "r²SCAN+U relaxation, 3 runs (6 atoms): from 10 s (300 k-points, 8 steps) to 14 s (648 k-points, 5 steps) on 4 vCPUs (AMD EPYC), summing to 38 s.", "r²SCAN+U relaxation, 15 runs (spin-polarised): from 14 s (12 atoms, 160 k-points, 6 steps) to 5.6 min (48 atoms, 50 k-points, 7 steps) on 16 vCPUs (AMD EPYC), summing to 13 min.", "r²SCAN+U single point with band energies, 5 runs (spin-polarised): from 9 s (12 atoms, 330 k-points, bands at 34 k-points) to 7.2 min (48 atoms, 84 k-points, bands at 176 k-points) on 16 vCPUs (AMD EPYC), summing to 13 min.", "r²SCAN+U single point with band energies, 2 runs (spin-polarised): 10 s (6 atoms, 648 k-points, bands at 17 k-points) and 27 s (12 atoms, 330 k-points, bands at 7 k-points) on 4 vCPUs (AMD EPYC).", "The learned potential PET-OMat, first guess at the structure, which DFT may not use (24 atoms): 16 s on 4 vCPUs (AMD EPYC).", "The learned potential PET-OMat, relaxations of the shaken end members, with the choice of their supercell (48 atoms): 40 s on 4 vCPUs (Intel Xeon).", "icet and the learned potential PET-OMat, search for a special quasirandom structure, and its relaxation to start DFT from (48 atoms): 28 s on 4 vCPUs (Intel Xeon).", "HSE06 single point with band energies (48 atoms, 24 k-points, bands at 2 k-points, spin-polarised): 5.4 min on 32 vCPUs (AMD EPYC).", "Together these used 17 vCPU-hours.", "Its runs, timed or not, include those on its pure end members."]}}